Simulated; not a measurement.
{"formula": "C2H3N3O4SZn", "space_group": "P-1", "property": "Bader charges", "method": {"name": "r²SCAN+rVV10, with Bader's analysis of the density", "program": "our DFT code", "known_error": "In our tests on over 100 crystals, our DFT code's and VASP's mean charges of an element differed by 0.01 e in the median, and by about 0.3 e at most, in perchlorates, where our DFT code's match a calculation with all the electrons."}, "notes": ["Sites are numbered by element in the order of the structure's list, and are given only where an element's atoms differ by 0.05 e or more.", "A Bader charge is not an oxidation state: in a salt it's usually smaller, and in an alloy it also counts how the atoms share the space.", "Our own script averages the atoms' charges, and gives any maximum of the density on a bond between two like atoms of a non-metal or metalloid to those atoms.", "The remaining notes are on the crystal's structure and ground state.", "The gap in r²SCAN+rVV10 is typically 20 to 30% too narrow, by our tests."], "structure": {"cell": {"a": 5.117, "b": 7.605, "c": 15.097, "alpha": 87.75, "beta": 88.03, "gamma": 84.09}, "sites": [["Zn", "1a", 0, 0, 0], ["Zn", "1g", 0, 0.5, 0.5], ["Zn", "2i", 0.3156, 0.391, 0.2681], ["C", "2i", -0.0021, 0.8952, 0.6907], ["C", "2i", 0.0754, 0.4846, 0.8633], ["C", "2i", 0.1935, 0.8459, 0.5647], ["C", "2i", 0.2031, 0.7046, 0.1401], ["O", "2i", 0.1912, 0.1156, 0.1026], ["O", "2i", 0.2174, 0.6142, 0.3973], ["O", "2i", 0.3466, 0.355, 0.5468], ["O", "2i", 0.3459, 0.9825, 0.9211], ["O", "2i", 0.3958, 0.4956, 0.6863], ["O", "2i", 0.4829, 0.7965, 0.8004], ["O", "2i", 0.4899, 0.8208, 0.3264], ["O", "2i", 0.5092, 0.6732, 0.9503], ["N", "2i", 0.0311, 0.7242, 0.5779], ["N", "2i", 0.0516, 0.7571, 0.0735], ["N", "2i", 0.0942, 0.2434, 0.3419], ["N", "2i", 0.1238, 0.3642, 0.9277], ["N", "2i", 0.1303, 0.5549, 0.1812], ["N", "2i", 0.1776, 0.9545, 0.6337], ["H", "2i", 0.0597, 0.0505, 0.2457], ["H", "2i", 0.1854, 0.5968, 0.8506], ["H", "2i", 0.2727, 0.3539, 0.9746], ["H", "2i", 0.2989, 0.0541, 0.6459], ["H", "2i", 0.3252, 0.8557, 0.5081], ["H", "2i", 0.3644, 0.7741, 0.1595], ["S", "2i", 0.4639, 0.1661, 0.1054], ["S", "2i", 0.4932, 0.6482, 0.3739]], "relaxed_in": "r²SCAN+rVV10", "starting_structure": "a measured one from the Crystallography Open Database"}, "values": {"mean_charges_e": {"Zn": 1.4, "C": 1.12, "O": -1.41, "N": -1.01, "H": 0.32, "S": 4.07}, "charges_of_unlike_sites_e": {"Zn1": 1.44, "Zn2": 1.46, "Zn3": 1.35, "N1": -0.79, "N2": -0.77, "N3": -0.86, "N4": -0.89, "N5": -1.33, "N6": -1.38, "H1": 0.21, "H2": 0.2, "H3": 0.58, "H4": 0.58, "H5": 0.17, "H6": 0.17}, "mean_basin_volumes_Å3": {"Zn": 9.7, "C": 8.3, "O": 15.8, "N": 12.8, "H": 4.1, "S": 3.5}}, "ground_state": {"method": "r²SCAN+rVV10", "program": "our DFT code", "energy_above_hull_meV_per_atom": 162, "magnetic_order": "none"}, "run_times": {"this_property": ["Our DFT code, r²SCAN+rVV10 single point with Bader charges (56 atoms, 72 k-points): 53 s on 16 vCPUs (AMD EPYC)."]}}